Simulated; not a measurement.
{"formula": "PdSeBr2", "space_group": "P-1", "property": "band gap", "method": {"name": "HSE06, without phonons or spin–orbit coupling, but for the values that name the coupling", "program": "dft", "known_error": "In our tests on nine compounds of Pd, Pt or Ir without moments, none an oxide, fluoride or chloride, HSE06 missed the measured gap by 0.3 eV on average, either way."}, "notes": ["HSE06's band edges were sought on its k-mesh, at points where the ground state's bands lie at or near their edges, and where its own levels pointed to a narrower gap. So a place that symmetry doesn't fix is usually taken from those bands, and is only rough.", "Coordinates of k are in the reciprocal axes of the conventional cell."], "structure": {"cell": {"a": 4.019, "b": 6.687, "c": 8.222, "alpha": 69.68, "beta": 80.46, "gamma": 81.23}, "sites": [["Pd", "2i", 0.2401, 0.2447, -0.002], ["Se", "2i", 0.3447, 0.0034, 0.8313], ["Br", "2i", 0.1385, 0.467, 0.199], ["Br", "2i", 0.3225, 0.7965, 0.4277]], "relaxed_in": "r²SCAN+rVV10", "starting_structure": "a calculated one, made by putting other elements into a structure from the Materials Project or the Crystallography Open Database and relaxing it with the learned potential PET-OMat"}, "values": {"band_gap_eV": 1.81, "gap_type": "indirect", "valence_top_at": "zone-boundary point k = (0.5, 0.5, 0.5)", "conduction_bottom_at": "near k = (−0.46, 0.07, 0.08)", "least_direct_gap_eV": 1.91, "least_direct_gap_at": "zone-boundary point k = (0.5, 0.5, 0.5)", "band_gap_with_spin_orbit_eV": 1.79}, "ground_state": {"method": "r²SCAN+rVV10", "program": "dft", "energy_above_hull_meV_per_atom": 8, "band_gap_eV": 1.08, "magnetic_order": "none"}, "notes_on_the_results": {"notes": ["The gap with spin–orbit coupling is HSE06's, less the 0.02 eV that the coupling takes from the gap in r²SCAN on this structure."]}, "run_times": {"this_property": ["HSE06 single point with band energies (8 atoms, 84 k-points, bands at 12 k-points): 23 s on 16 vCPUs (AMD EPYC).", "r²SCAN single point (8 atoms, 60 k-points): 7 s on 4 vCPUs (AMD EPYC).", "r²SCAN single point (8 atoms, 200 k-points): 8 s on 16 vCPUs (AMD EPYC).", "r²SCAN single point with band energies (8 atoms, 60 k-points, bands at 179 k-points): 7 s on 16 vCPUs (AMD EPYC).", "r²SCAN single point with band energies, 3 runs (8 atoms, 60 k-points): from 7 s (bands at 44 k-points) to 19 s (bands at 75 k-points) on 4 vCPUs, summing to 33 s.", "r²SCAN+SOC single point with band energies (8 atoms, 60 k-points, with a search for the band edges over many further k-points): 8 s on 16 vCPUs (AMD EPYC).", "Together these used 15 vCPU-minutes.", "Of these, the runs added for a study of the band edges with spin–orbit coupling (methods run: r²SCAN, r²SCAN+SOC) used 8.8 vCPU-minutes.", "A calculation may also rest on runs that weren't added for it."]}}